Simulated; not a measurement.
{"formula": "BiVO2(SeO3)2", "space_group": "P2_1/c", "property": "relaxed structure and ground state", "method": {"name": "PBE", "program": "dft", "in_general": "The crystal is relaxed with density functional theory in a plane-wave PAW code, using PBE, a GGA functional, with spin. DFT starts from a learned potential's guess (PET-MAD or PET-OMat) where that lies near the starting structure, and from the starting structure too where the guess goes far. A few collinear magnetic orders are tried wherever a moment survives, and the relaxation keeps the starting symmetry unless such an order lowers it. All this is at 0 K, for perfectly ordered crystals, without zero-point energy, spin–orbit coupling, a Hubbard U or long-range dispersion forces.", "caveats": ["Spin–orbit coupling, which is left out, may narrow this gap. In our tests on 266 insulators with bismuth, pooled over methods from PBE and r²SCAN to hybrids and G₀W₀, it took 0.45 eV off the gap in the median, and up to 1.7."]}, "structure": {"cell": {"a": 7.107, "b": 7.225, "c": 28.353, "beta": 88.59}, "sites": [["Bi", "4e", 0.0885, 0.2318, 0.2881], ["Bi", "4e", 0.3978, 0.7022, 0.32], ["V", "4e", 0.3692, 0.0425, 0.5635], ["V", "4e", 0.3974, 0.5264, 0.5628], ["Se", "4e", 0.0036, 0.2484, 0.4222], ["Se", "4e", 0.0966, 0.2446, 0.1725], ["Se", "4e", 0.2281, 0.7495, 0.9522], ["Se", "4e", 0.4644, 0.7147, 0.1851], ["O", "4e", -0.0172, 0.5769, 0.7912], ["O", "4e", 0.0705, 0.5858, 0.3079], ["O", "4e", 0.0431, 0.732, 0.1362], ["O", "4e", 0.1206, 0.5604, 0.0544], ["O", "4e", 0.1262, 0.5584, 0.5593], ["O", "4e", 0.2131, 0.7363, 0.3931], ["O", "4e", 0.3139, 0.2447, 0.0449], ["O", "4e", 0.2784, 0.1758, 0.2088], ["O", "4e", 0.3308, 0.7075, 0.2353], ["O", "4e", 0.3715, 0.5597, 0.467], ["O", "4e", 0.3747, 0.5565, 0.9602], ["O", "4e", 0.3547, 0.0518, 0.3075], ["O", "4e", 0.3723, 0.1073, 0.8028], ["O", "4e", 0.3926, 0.0697, 0.6203], ["O", "4e", 0.4314, 0.0261, 0.1184], ["O", "4e", 0.4361, 0.7547, 0.5591]], "relaxed_in": "PBE", "starting_structure": "a measured one from the Crystallography Open Database", "before_relaxation": {"space_group": "P2_1/c", "cell": {"a": 6.782, "b": 7.176, "c": 27.047, "beta": 90.3}, "sites": [["Bi", "4e", 0.0743, 0.2338, 0.289], ["Bi", "4e", 0.3823, 0.7316, 0.3182], ["V", "4e", 0.3599, 0.0396, 0.5529], ["V", "4e", 0.387, 0.5223, 0.5569], ["Se", "4e", 0.0298, 0.249, 0.4252], ["Se", "4e", 0.1079, 0.2353, 0.1683], ["Se", "4e", 0.2087, 0.7496, 0.9566], ["Se", "4e", 0.4562, 0.7366, 0.1801], ["O", "4e", 0.0179, 0.5936, 0.8022], ["O", "4e", 0.0274, 0.5639, 0.3044], ["O", "4e", 0.0385, 0.7354, 0.1347], ["O", "4e", 0.0947, 0.5642, 0.0505], ["O", "4e", 0.1004, 0.5615, 0.5552], ["O", "4e", 0.209, 0.747, 0.3954], ["O", "4e", 0.2946, 0.2479, 0.0342], ["O", "4e", 0.3042, 0.2288, 0.2076], ["O", "4e", 0.3075, 0.7336, 0.2304], ["O", "4e", 0.3613, 0.5626, 0.4719], ["O", "4e", 0.3646, 0.5622, 0.9705], ["O", "4e", 0.3732, 0.0655, 0.3074], ["O", "4e", 0.3741, 0.0946, 0.8054], ["O", "4e", 0.3984, 0.0696, 0.612], ["O", "4e", 0.4186, 0.0487, 0.114], ["O", "4e", 0.4385, 0.7485, 0.5601]]}}, "values": {"volume_Å3_per_atom": 15.16, "density_g_per_cm3": 4.98, "formation_energy_eV_per_atom": -1.329, "band_gap_eV": 2.55, "least_direct_gap_eV": 2.68, "magnetic_order": "none"}, "measured": ["The calculation began from the structure of COD 4315916 (Li et al., Inorganic Chemistry, 2010, doi:10.1021/ic100462r)."], "notes_on_the_results": {"notes": ["Relaxed BiVO₂(SeO₃)₂: space group P2_1/c, 96 atoms in the primitive cell, 15.16 Å³ per atom, 4.98 g/cm³", "Neighbours: Bi1 has 7 O at 2.32 to 2.70 Å [2 more O at 3.07 to 3.16 Å]. Bi2 has 8 O at 2.30 to 2.82 Å. V1 and V2 have 5 O (2 at 1.63 to 1.68 and 3 at 1.93 to 2.14 Å, the nearest two 103 to 105° apart) [VO₅ square pyramid; more O from 2.74 Å]. Se1, Se2, Se3 and Se4 have 3 O at 1.68 to 1.77 Å [SeO₃ trigonal pyramid]. O1 has 1 Se at 1.73 Å and 2 Bi at 2.35 and 2.70 Å. O2, O8, O12 and O13 have 1 Se at 1.73 to 1.77 Å and 2 Bi at 2.30 to 2.63 Å. O3, O6 and O9 have 1 Se at 1.68 to 1.70 Å and 1 Bi at 2.32 to 2.46 Å (Se–O–Bi 135 to 145°). O4, O5, O10 and O11 have 1 Se at 1.74 to 1.77 Å and 1 V at 1.93 to 1.95 Å (Se–O–V 124 to 135°). O7 and O16 have 2 V (1 at 1.68 and 1 at 2.11 to 2.14 Å) (135 to 157° apart). O14 has 1 V at 1.63 Å and 1 Bi at 2.82 Å (V–O–Bi 137°). O15 has 1 V at 1.65 Å and 1 Bi at 2.50 Å (V–O–Bi 151°). The shortest V–V distance is 3.50 Å.", "The strongest bonds, judged by their lengths, form layers, and the shortest contact between those is V–O at 2.74 Å.", "DFT ends in this structure both from the starting structure and from a learned potential's guess.", "Formation energy: −1.329 eV per atom, from rhombohedral Bi (space group R-3m), bcc V (space group Im-3m), trigonal Se (space group P3_121) and O₂ molecules.", "Magnetism: no moments survive from a start with parallel spins.", "Band gap (PBE): 2.55 eV, indirect, from a point near k = (0.5, 0.45, 0) to Γ. The least direct gap is 2.68 eV, at a point near k = (0.5, 0.45, 0). Spin–orbit coupling, which is left out, may narrow this gap. In our tests on 266 insulators with bismuth, pooled over methods from PBE and r²SCAN to hybrids and G₀W₀, it took 0.45 eV off the gap in the median, and up to 1.7. Here k is in the reciprocal axes of the conventional cell."]}, "run_times": {"this_calculation": ["The learned potential PET-OMat, first guess at the structure, which DFT may not use (96 atoms): 28 s on 4 vCPUs (Intel Xeon).", "PBE single point, 2 runs (96 atoms, 12 k-points, spin-polarised): 44 s to 2.0 min each on 16 vCPUs.", "PBE relaxation, 5 runs (96 atoms): from 50 s (9 k-points, 4 steps) to 2.3 min (12 k-points, 12 steps) on 16 vCPUs, summing to 6.6 min.", "PBE single point with band energies, 4 runs (96 atoms, 12 k-points): from 70 s (bands at 30 k-points) to 2.1 min (bands at 49 k-points) on 16 vCPUs, summing to 6.7 min.", "Together these used 4.3 vCPU-hours."]}}